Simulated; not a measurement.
{"series": "Permittivity and gap: perovskite SrTiO₃ with n times 1 Sc for Ti and 1 F for O, in the lowest arrangement found, stress-free", "what_changes": "the share", "about": "These values are gathered from the members' own records, and the series may have further members that aren't given here. A pair of members is compared in the methods that have both. The methods disagree on it if two put it in opposite orders, each by more than any stated margin, and it's otherwise too close to tell if one is within that margin. Signs are counted likewise. A percentage is null where the mean size is within the margin. Agreement between methods doesn't show that they're right.", "quantities": [{"quantity": "1000 over the mean static permittivity", "methods_and_checks": [{"for": ["n = 0"], "about": "DFT in VASP at 0 K, in small ordered cells, from structures that the learned potential PET-MAD proposed. Each functional has its own relaxations. A ferroelectric cell's permittivity is that of one frozen domain. So a dopant or strain that makes it more polar can lower it here, and yet raise it at room temperature, by bringing the Curie point nearer. No such permittivity has a check against measurements. Of the checks against measurements that bear on such cells, r²SCAN+rVV10 passed 2 and missed 2, as the members' records say. Undoped SrTiO₃ is slightly ferroelectric here in r²SCAN+rVV10 and PBEsol, but not in the LDA, so a change that undoes this can raise its permittivity. The real crystal isn't polar even when cold, because of its ions' quantum motion, which is left out here."}, {"for": ["n = 1 in 8 formula units, Sr₈Ti₇ScO₂₃F", "n = 1 in 4 formula units, Sr₄Ti₃ScO₁₁F"], "about": "DFT in VASP at 0 K, in small ordered cells, from structures that the learned potential PET-MAD proposed. Each functional has its own relaxations. A ferroelectric cell's permittivity is that of one frozen domain. So a dopant or strain that makes it more polar can lower it here, and yet raise it at room temperature, by bringing the Curie point nearer. No such permittivity has a check against measurements. Of the checks against measurements that bear on such cells, r²SCAN+rVV10 passed 2 and missed 3, as the members' records say. It missed the check of changes with doping and alloying. A doped cell is one arrangement in one shape of cell, either of which can decide the sign of a change. Undoped SrTiO₃ is slightly ferroelectric here in r²SCAN+rVV10 and PBEsol, but not in the LDA, so a change that undoes this can raise its permittivity. The real crystal isn't polar even when cold, because of its ions' quantum motion, which is left out here."}], "members": [{"member": "n = 0", "note": "By formal charges, its ions' shifts give a polarisation in µC/cm² of 8.6 in r²SCAN+rVV10, 13.5 in PBEsol and 0 in the LDA. Its own record lists a doubt.", "r²SCAN+rVV10": 1.5, "PBEsol": 3.1, "LDA": 1.5}, {"member": "n = 1 in 8 formula units, Sr₈Ti₇ScO₂₃F", "note": "By formal charges, its ions' shifts give a polarisation in µC/cm² of 11.5 in r²SCAN+rVV10, 13.3 in PBEsol and 7.8 in the LDA. Its own record lists a doubt.", "r²SCAN+rVV10": 4.1, "PBEsol": 3.8, "LDA": 3.4}, {"member": "n = 1 in 4 formula units, Sr₄Ti₃ScO₁₁F", "note": "By formal charges, its ions' shifts give a polarisation in µC/cm² of 4.6 in r²SCAN+rVV10, 5.5 in PBEsol and 1.1 in the LDA. Its own record lists a doubt.", "r²SCAN+rVV10": 9.7, "PBEsol": 10.2, "LDA": 2.9}], "agreement": {"margin": 0.3, "all methods": {"on_each_member's_sign": {"agree": 3, "disagree": 0}, "on_each_pair's_order": {"agree": 2, "disagree": 1}}, "PBEsol against r²SCAN+rVV10": {"on_each_member's_sign": {"agree": 3, "disagree": 0}, "on_each_pair's_order": {"agree": 3, "disagree": 0}, "mean_difference": 0.6, "mean_absolute_difference_as_percent_of_the_mean_size": 15.7, "mean_absolute_difference_in_changes_between_members_as_percent_of_their_mean_size": 23.2}, "LDA against r²SCAN+rVV10": {"on_each_member's_sign": {"agree": 3, "disagree": 0}, "on_each_pair's_order": {"agree": 2, "disagree": 1}, "mean_difference": -2.5, "mean_absolute_difference_as_percent_of_the_mean_size": 49.0, "mean_absolute_difference_in_changes_between_members_as_percent_of_their_mean_size": 82.9}}}, {"quantity": "the permittivity between fields of ±1 MV/cm along the most polarisable axis", "methods_and_checks": [{"for": ["n = 0"], "about": "DFT in VASP at 0 K, in small ordered cells, from structures that the learned potential PET-MAD proposed. Each functional has its own relaxations. Of the checks against measurements that bear on such cells, r²SCAN+rVV10 passed none and missed 1, as the members' records say."}, {"for": ["n = 1 in 8 formula units, Sr₈Ti₇ScO₂₃F", "n = 1 in 4 formula units, Sr₄Ti₃ScO₁₁F"], "about": "DFT in VASP at 0 K, in small ordered cells, from structures that the learned potential PET-MAD proposed. Each functional has its own relaxations. Of the checks against measurements that bear on such cells, r²SCAN+rVV10 passed none and missed 1, as the members' records say. A doped cell is one arrangement in one shape of cell, either of which can decide the sign of a change."}], "members": [{"member": "n = 0", "note": "The field switches it in r²SCAN+rVV10 and PBEsol. Its own record lists a doubt.", "r²SCAN+rVV10": 239.0, "PBEsol": 267.0, "LDA": 195.0}, {"member": "n = 1 in 8 formula units, Sr₈Ti₇ScO₂₃F", "note": "The field switches it in r²SCAN+rVV10 and PBEsol. Its own record lists a doubt.", "r²SCAN+rVV10": 185.0, "PBEsol": 198.0, "LDA": 165.0}, {"member": "n = 1 in 4 formula units, Sr₄Ti₃ScO₁₁F", "note": "Its own record lists a doubt.", "r²SCAN+rVV10": 101.0, "PBEsol": 109.0, "LDA": 92.6}], "agreement": {"margin": 5.8, "all methods": {"on_each_member's_sign": {"agree": 3, "disagree": 0}, "on_each_pair's_order": {"agree": 3, "disagree": 0}}, "PBEsol against r²SCAN+rVV10": {"on_each_member's_sign": {"agree": 3, "disagree": 0}, "on_each_pair's_order": {"agree": 3, "disagree": 0}, "mean_difference": 16.3, "mean_absolute_difference_as_percent_of_the_mean_size": 9.3, "mean_absolute_difference_in_changes_between_members_as_percent_of_their_mean_size": 14.5}, "LDA against r²SCAN+rVV10": {"on_each_member's_sign": {"agree": 3, "disagree": 0}, "on_each_pair's_order": {"agree": 3, "disagree": 0}, "mean_difference": -24.1, "mean_absolute_difference_as_percent_of_the_mean_size": 13.8, "mean_absolute_difference_in_changes_between_members_as_percent_of_their_mean_size": 25.8}}}, {"quantity": "the gap, in eV", "methods_and_checks": [{"for": ["n = 0"], "about": "DFT in VASP at 0 K, in small ordered cells, from structures that the learned potential PET-MAD proposed. Each functional has its own relaxations, but for the hybrids and any G₀W₀, which are on the r²SCAN+rVV10 structures. Of the checks against measurements that bear on such cells, HSE06 passed 1 and missed none, as the members' records say."}, {"for": ["n = 1 in 8 formula units, Sr₈Ti₇ScO₂₃F", "n = 1 in 4 formula units, Sr₄Ti₃ScO₁₁F"], "about": "DFT in VASP at 0 K, in small ordered cells, from structures that the learned potential PET-MAD proposed. Each functional has its own relaxations, but for the hybrids and any G₀W₀, which are on the r²SCAN+rVV10 structures. Of the checks against measurements that bear on such cells, HSE06 passed 1 and missed none, as the members' records say. A doped cell is one arrangement in one shape of cell, either of which can decide the sign of a change."}], "members": [{"member": "n = 0", "note": "Its own record lists a doubt.", "r²SCAN+rVV10": 2.38, "PBEsol": 2.12, "LDA": 1.98, "HSE06": 3.49, "dielectric-dependent hybrid": 3.42}, {"member": "n = 1 in 8 formula units, Sr₈Ti₇ScO₂₃F", "note": "Its own record lists a doubt.", "r²SCAN+rVV10": 2.34, "PBEsol": 1.98, "LDA": 1.9, "HSE06": 3.46, "dielectric-dependent hybrid": 3.52}, {"member": "n = 1 in 4 formula units, Sr₄Ti₃ScO₁₁F", "note": "Its own record lists a doubt.", "r²SCAN+rVV10": 2.36, "PBEsol": 2.05, "LDA": 1.94, "HSE06": 3.49, "dielectric-dependent hybrid": 3.66}], "agreement": {"margin": 0.02, "all methods": {"on_each_member's_sign": {"agree": 3, "disagree": 0}, "on_each_pair's_order": {"agree": 0, "disagree": 2, "too_close_to_tell": 1}}, "PBEsol against r²SCAN+rVV10": {"on_each_member's_sign": {"agree": 3, "disagree": 0}, "on_each_pair's_order": {"agree": 1, "disagree": 0, "too_close_to_tell": 2}, "mean_difference": -0.31, "mean_absolute_difference_as_percent_of_the_mean_size": 13.1, "mean_absolute_difference_in_changes_between_members_as_percent_of_their_mean_size": 250.0}, "LDA against r²SCAN+rVV10": {"on_each_member's_sign": {"agree": 3, "disagree": 0}, "on_each_pair's_order": {"agree": 1, "disagree": 0, "too_close_to_tell": 2}, "mean_difference": -0.42, "mean_absolute_difference_as_percent_of_the_mean_size": 17.8, "mean_absolute_difference_in_changes_between_members_as_percent_of_their_mean_size": 100.0}, "HSE06 against r²SCAN+rVV10": {"on_each_member's_sign": {"agree": 3, "disagree": 0}, "on_each_pair's_order": {"agree": 1, "disagree": 0, "too_close_to_tell": 2}, "mean_difference": 1.12, "mean_absolute_difference_as_percent_of_the_mean_size": 47.5, "mean_absolute_difference_in_changes_between_members_as_percent_of_their_mean_size": 50.0}, "dielectric-dependent hybrid against r²SCAN+rVV10": {"on_each_member's_sign": {"agree": 3, "disagree": 0}, "on_each_pair's_order": {"agree": 0, "disagree": 1, "too_close_to_tell": 2}, "mean_difference": 1.17, "mean_absolute_difference_as_percent_of_the_mean_size": 49.7, "mean_absolute_difference_in_changes_between_members_as_percent_of_their_mean_size": 650.0}}}]}